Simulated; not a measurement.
{"formula": "Cu6InGe", "space_group": "Pmm2", "property": "electric field gradients and quadrupole couplings", "method": {"name": "r²SCAN", "program": "dft", "known_error": "In our tests on 74 crystals, 83 quadrupole couplings of various elements lay typically 10% from the measured ones, and within 25% four times in five, though small ones can be far off."}, "notes": ["The gradients are for atoms at rest. Vzz is the tensor's principal value of largest size. A coupling is the size of eQVzz/h, for the isotope's tabulated quadrupole moment Q (Stone, IAEA, INDC(NDS)-0833, 2021). A site's number counts its element's sites in the structure's order.", "Spin–orbit coupling is left out, which can move the gradients at and beside In. In our tests it moved some heavy elements' by next to nothing, and Bi's in Bi₂Se₃ by over half."], "caution": "Some of these results are doubtful; see the notes after them.", "structure": {"cell": {"a": 4.227, "b": 5.425, "c": 4.572}, "sites": [["Cu", "1a", 0, 0, 0], ["Cu", "1d", 0.5, 0.5, 0.3706], ["Cu", "2g", 0, 0.2359, 0.4995], ["Cu", "2h", 0.5, 0.2346, 0.8287], ["In", "1b", 0, 0.5, 0.994], ["Ge", "1c", 0.5, 0, 0.3295]], "relaxed_in": "r²SCAN", "starting_structure": "a calculated one from the Alexandria database"}, "values": {"sites": {"Cu1": {"Vzz_1e21_V_per_m2": -1.03, "asymmetry": 0.19, "Vzz_axis": "along c", "isotope": "63Cu", "quadrupole_coupling_size_MHz": 5.47, "highest_NQR_line_MHz": 2.75}, "Cu2": {"Vzz_1e21_V_per_m2": -0.49, "asymmetry": 0.96, "Vzz_axis": "along a", "isotope": "63Cu", "quadrupole_coupling_size_MHz": 2.63, "highest_NQR_line_MHz": 1.5}, "Cu3": {"Vzz_1e21_V_per_m2": -0.67, "asymmetry": 0.18, "Vzz_axis": "towards a neighbouring In", "isotope": "63Cu", "quadrupole_coupling_size_MHz": 3.54, "highest_NQR_line_MHz": 1.78}, "Cu4": {"Vzz_1e21_V_per_m2": 1.7, "asymmetry": 0.06, "Vzz_axis": "towards a neighbouring Ge", "isotope": "63Cu", "quadrupole_coupling_size_MHz": 9.02, "highest_NQR_line_MHz": 4.51}, "In": {"Vzz_1e21_V_per_m2": -2.06, "asymmetry": 0.34, "isotope": "115In", "quadrupole_coupling_size_MHz": 38.4, "highest_NQR_line_MHz": 6.34}, "Ge": {"Vzz_1e21_V_per_m2": 2.85, "asymmetry": 0.8, "isotope": "73Ge", "quadrupole_coupling_size_MHz": 13.5, "highest_NQR_line_MHz": 2.13}}}, "ground_state": {"method": "r²SCAN", "program": "dft", "energy_above_hull_meV_per_atom": 30, "magnetic_order": "none"}, "notes_on_the_results": {"notes": ["At Cu2, a coarser mesh of k-points changes the gradient by 18%.", "At Cu3, a coarser mesh of k-points changes the gradient by 10%.", "By Löwdin's projections, Cu1's d orbitals hold 9.76 electrons, and dxy + dx²−y² − (dxz + dyz)/2 − dz² is −0.02, with z along the axis of Vzz; Cu3's d orbitals hold 9.77 electrons, and dxy + dx²−y² − (dxz + dyz)/2 − dz² is −0.02, with z along the axis of Vzz; Cu4's d orbitals hold 9.77 electrons, and dxy + dx²−y² − (dxz + dyz)/2 − dz² is +0.01, with z along the axis of Vzz. These counts move charge from anions to cations, so they compare only between sites with like neighbours, and to about 0.03 electron. A positive imbalance makes Vzz more positive, but uneven p orbitals, which aren't counted, often outweigh it.", "At In and Ge, a coarser mesh of k-points may change the gradient by up to a quarter, or by 0.04 × 10²¹ V/m² where it is small.", "Where the asymmetry is near 1, Vzz's sign and axis say little."]}, "run_times": {"this_property": ["r²SCAN single point with electric field gradients, 2 runs (8 atoms): 31 s (1,760 k-points) and 61 s (3,640 k-points) on 16 vCPUs (AMD EPYC).", "r²SCAN single point (8 atoms, 864 k-points): 2.0 min on 4 vCPUs (AMD EPYC).", "Together these used 33 vCPU-minutes."]}}